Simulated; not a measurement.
{"formula": "LaRuRhAs2", "space_group": "I-4m2", "property": "orbital make-up of the electronic states", "method": {"name": "r²SCAN, with Löwdin's projections of the states", "program": "our DFT code", "known_error": "In our tests on 61 crystals, our DFT code and VASP agreed within 0.05 eV on a centre and 1 point on a share nine times in ten, but another choice of orbitals often changes a share by 10 to 60% of itself, and typically moves a centre by 0.1 eV, or by 0.3 for an early metal's d and 0.7 for a metal's p."}, "notes": ["Our DFT code projects the states on free atoms' orbitals, made orthogonal by Löwdin's method, and our own script averages over energy, so counts and shares are approximate.", "A shell's centre is the mean energy of the middle 80% of its filled states, over all its element's atoms, and its marks are the means around their 10% and 90% points. Its count includes its share of the bonds, so a formally empty shell has one too.", "Energies are from the Fermi level, and states are counted down to −12 eV, or −17 for La 5d, As 4s and As 4p. A shell may have gaps between its marks, so its centre is a mean and needn't be a level. Weight in a distant band can pull a mark far out, and the centre too.", "Densities of states are of both spins, and are converged to about 5%, except beside narrow peaks and in dips. Those at the Fermi level are averaged over about 0.1 eV, so beside a steep edge they take in its tail.", "The rest of the states lies in shells that aren't named, such as most elements' outer s, or in no orbital, as between the atoms. Most metals' empty p shells aren't projected on, so their neighbours' counts and shares take in part of that weight.", "The d shell of La is wide enough to take in part of the neighbours' states, so its weight in the filled states and at the Fermi level can be too high.", "The f shell of La is empty in the free atom, so its count is mixed in from other states, and its weight in the filled states and at the Fermi level depends much on the projection."], "structure": {"cell": {"a": 4.075, "c": 11.638}, "sites": [["La", "2a", 0, 0, 0], ["Ru", "2c", 0, 0.5, 0.25], ["Rh", "2d", 0, 0.5, 0.75], ["As", "4e", 0, 0, 0.3638]], "relaxed_in": "r²SCAN", "starting_structure": "a calculated one from the Alexandria database"}, "values": {"filled_shells": {"La 5d": {"electrons_per_atom": 2.1, "centre_eV": -2.85, "lower_mark_eV": null, "upper_mark_eV": -0.3}, "La 4f": {"electrons_per_atom": 0.2, "centre_eV": -1.84, "lower_mark_eV": -5.0, "upper_mark_eV": -0.2}, "Ru 4d": {"electrons_per_atom": 7.3, "centre_eV": -2.79, "lower_mark_eV": -5.3, "upper_mark_eV": -1.0}, "Rh 4d": {"electrons_per_atom": 8.2, "centre_eV": -3.28, "lower_mark_eV": -5.5, "upper_mark_eV": -1.3}, "As 4s": {"electrons_per_atom": 1.5, "centre_eV": -12.17, "lower_mark_eV": -12.7, "upper_mark_eV": -7.5}, "As 4p": {"electrons_per_atom": 3.4, "centre_eV": -4.51, "lower_mark_eV": -6.1, "upper_mark_eV": -1.6}}, "states_at_the_fermi_level_per_eV_per_atom": 0.42, "mean_states_per_eV_per_atom_in_ranges_from_the_fermi_level": {"−1.5 to 0 eV": 0.55, "−0.3 to 0 eV": 0.4, "0 to 0.3 eV": 0.61, "0 to 1.5 eV": 0.76}, "shares_at_the_fermi_level_percent": {"La 5d": 30, "Ru 4d": 22, "As 4p": 19, "Rh 4d": 14, "La 4f": 5, "As 4s": 3, "the rest": 7}, "states_at_the_fermi_level_per_eV_per_atom_of_its_element": {"La 5d": 0.63, "La 4f": 0.11, "Ru 4d": 0.47, "Rh 4d": 0.29, "As 4s": 0.031, "As 4p": 0.2}}, "ground_state": {"method": "r²SCAN", "program": "our DFT code", "energy_above_hull_meV_per_atom": 32, "magnetic_order": "none"}, "notes_on_the_results": {"notes": ["Part of La 5d lies far down, among the s bands, which pull its lower mark down to −8.7 eV, so that isn't given as a value.", "Within 1.5 eV of the Fermi level the density of states, per eV and atom and averaged over about 0.1 eV, is highest (1.33) at +0.85 eV. It stays above half of that from +0.58 to +1.28 eV. Within 1.5 eV of the Fermi level it is lowest (0.39) at −0.85 eV."]}, "run_times": {"this_property": ["Our DFT code, r²SCAN single point with density of states (5 atoms, 9×9×9 k-mesh, 17×17×17 k-mesh for the density of states): 62 s on 4 vCPUs (AMD EPYC)."]}}